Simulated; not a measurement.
{"formula": "CaPd2AsP", "space_group": "I4/mmm", "property": "band gap", "method": {"name": "HSE06, without phonons or spin–orbit coupling", "program": "dft", "known_error": "In our tests HSE06 closed several narrow gaps, of up to 0.3 eV, and an optical one of 0.75 eV. A zero can also be false where the real crystal has a lower symmetry."}, "values": {"band_gap_eV": 0.0}, "structure": {"cell": {"a": 4.146, "c": 20.982}, "sites": [["Ca", "4e", 0, 0, 0.1157], ["Pd", "4c", 0, 0.5, 0], ["Pd", "4e", 0, 0, 0.3222], ["As", "4d", 0, 0.5, 0.25], ["P", "4e", 0, 0, 0.4334]], "relaxed_in": "r²SCAN", "starting_structure": "a calculated one, made by putting other elements into a structure from the Materials Project or the Crystallography Open Database and relaxing it with the learned potential PET-OMat"}, "ground_state": {"method": "r²SCAN", "program": "dft", "energy_above_hull_meV_per_atom": 48, "band_gap_eV": 0.0, "magnetic_order": "none"}, "run_times": {"this_property": ["HSE06 single point with band energies (10 atoms, 147 k-points, bands at 9 k-points): 33 s on 16 vCPUs (AMD EPYC)."]}}